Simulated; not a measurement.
{"film": "Mo", "face": "Mo(110)", "precursor": "MoH2Cp2", "co_reactants": ["CH3OH"], "abbreviations": {"CpH": "cyclopentadiene, C5H6", "Cp": "cyclopentadienyl, C5H5"}, "about": "A calculated cycle of thermal atomic layer deposition (ALD), in growth on one face of the film itself, so it says nothing of nucleation on another material. Its values are calculated, and use a measurement only where they say so. The precursor and the process may never have been tried, and volatility wasn't calculated. * marks an adsorbed species, (g) a gas and (s) a solid. Formulas show which atoms are joined, and no multiple bonds.", "caveat": "In rev-vdW-DF2's tests of this slab with Cl, CO and an adatom, a finer k-mesh than the energies' moved an energy of adsorption by up to 0.03 eV (1.5%), a wider cell (where the site was the same) by 0.02 eV (0.8%), and more held layers by 0.02 eV (0.9%), where the percentages are of those energies' mean size. ", "series": ["Thermal ALD on Mo(110) with CH3OH, in which the metal's precursor changes", "Thermal ALD on Mo(110) from MoH2Cp2, in which the co-reactant changes", "Thermal ALD from MoH2Cp2 and CH3OH, in which the film or its face changes"], "conditions": "MoH2Cp2 at 10 Pa for 2 s, then CH3OH at 100 Pa for 10 s, each followed by 5 s in vacuum.", "method": {"slab": "The slab was cut from the crystal at rev-vdW-DF2's lattice (a = 3.149 Å), and is 6.7 Å thick, with its lowest 50% of atoms held.", "dft": "Plane-wave PAW DFT in our DFT code. Each adsorbed fragment and each step was calculated alone on a slab about 11 to 14 Å wide. Learned potentials proposed poses and paths, and rev-vdW-DF2 gave the structures and the adsorbates' harmonic vibrations. r²SCAN+rVV10, optB88-vdW and RPBE are single points on those. optB88-vdW is close kin to rev-vdW-DF2, so their agreement shows little. RPBE has no dispersion, and can leave a molecule unbound on those structures, which acts as a false barrier to its landing, so its kinetics means little for bulky precursors.", "network": "The steps were listed by rule: the loss of each ligand, the scissions of small fragments, chosen transfers of H and of ligands, and the ways to volatile products. A step outside that list may be faster. A metal complex or silane that any of our cycles doses is taken only in the pose in which it lands, even where a step makes it on the face. Some have a form that is lower by 0.2 to about 2 eV, so such a step can be far too slow. A larger ligand breaks down only by the one or two routes that a rough search with the learned potential PET-MAD found easiest, and takes H in one order. That choice matters: for one Ru precursor, adding other cycles' carbon fragments cut the growth 7 to 600 times, and the precursor's own deposition thousands of times.", "rates": "Harmonic transition-state theory, on the adsorbates' own modes less a saddle's lowest, with those under 50 cm⁻¹ raised to that, and ideal gases with their full entropy. There's no tunnelling, and equivalent paths count once. Diffusion and a molecule's landing in its adsorbed state are assumed to have no barrier. An atom joins or leaves a solid, with no barrier, as a bare adatom. On a flat face a lone one usually lies well above the solid, so the last ligand may leave more easily at a real step or island. A metal atom can also do so with one of the face's O, as at a kink, and in a further run with one halogen. Either can give etching, which may or may not be real. Where DFT's layers of a compound film's own elements, or of Al or Zn, gather into islands, atoms also pass straight between those and the solids, which can speed etching as well as growth, though a step's values are a lone adatom's. Other atoms first have to leave theirs.", "simulation": "Our own mean-field rate equations, with 15 sites a nm² and nothing fitted to measurements, ran from the clean face for up to 100 cycles. Residues can go on building up for thousands, so even a growth that isn't marked as still changing may later fall, or stop. By-products never return, one with a metal, Si or B but no C or H leaves no faster than its vapour pressure in that functional allows (where it isn't also a reactant, and the calculated solids and 100 Pa of O2 can make it up; RPBE's is often many powers of ten above the others', and can give false etching), and the face keeps its structure. In a cycle, residues stay on top and block the face, and a solid that their chemical potentials favour is only noted. The precursor was also run by itself, on the steps that all its cycles on this face share, and once more with its metal's carbides, nitrides, oxides and phosphides free to grow and one atomic layer of the film within reach. Any carbon of its own can also become graphite, with no barrier, in a third such run, and in no other. In those three its own O, and its N except on a nitride, are crowded as its other fragments are. No other solid has a surface of its own, so the model can miss the growth of an oxide that ends a real window. The cycles ended sooner only where they repeated exactly, or were very slow to integrate. Any others are marked as still changing if their deposit varied by over 5% plus 0.005 atoms a nm² in the last 30, unless they swing. A swing's mean can depend on the time steps. Bare foreign adatoms that are under 1e-20 a site name no solid, unless the face also holds islands of them, or bare carbon chains.", "crowding": "A fragment's binding weakens as in DFT's layers of it, or of one with the same two or more atoms other than H, and steeply beyond the densest, which a small cell can make too sharp for a large ligand. Any other, and NH3, is raised by the layer's spreading pressure times its van der Waals footprint, and if it's volatile by at most its binding. Any attraction in DFT's layers is left out, unless single atoms gather into islands. A gas with a calculated vapour pressure counts as volatile above 1e-4 Pa, a sharp switch that can itself start or stop the growth. Only this cycle's own layers lend their curves, so another cycle on this face may crowd the same fragment differently. A molecule that may lie on top of the layer takes almost no room, so one that evaporates slowly can pile up past a layer. A metal complex's saddle is raised as its reactants are, and any other by the mean of its two sides. There are no hydrogen bonds between unlike species, so NH3 and H2O are hindered too much. In 5678 of our rev-vdW-DF2 calculations of a fragment or a saddle in a layer of another, made after this rule was chosen, the mean rise was 0.52 eV, and 0.80 eV by this rule, whose mean error was 0.50 eV (77% of the rises' mean size). 40% of those layers were of O, CO, Cl or F, and 75% on pure metals. A full layer can jam, since a step's products need their whole size in it, which can give a false lack of growth. Growth can be very sensitive to those sizes: making one residue 7% smaller cut one cycle's a hundredfold, and giving fragments that differ only in H their own sizes, in place of one, moved some onsets by over 200 K, in several functionals alike. The model also assumes that H crowds only H, that bare metal atoms crowd only each other, that a co-reactant's own O, N, halogen, Si, B, Al or Zn species crowd only each other (but for O beside a halide or oxide precursor), and that all the rest crowd each other. In DFT's layers those groups do crowd each other. The assumption stands in for a real layer's defects and for reactions on top of it, so the groups' amounts can add up to more than a real face holds. One further run has a single group. Where a layer was calculated in two cells, and its lone fragment binds more strongly in the wider one than in the narrower, that gain is left out, as is any smaller repulsion."}, "checks_against_measurements": ["This model missed our pass mark against published processes (70% of each outcome right, and temperatures within 50 K, better than guessing their median and 75% in order). So did an earlier version, whose cases guided its changes. It ran at its own doses, on flat faces, and is fitted to no case, but wasn't built blind to any. Growth counted, self-limited or not, at any temperature that the paper tried, unless one foreign solid stayed favoured. The figures are rev-vdW-DF2's. Its new cases are too few for a pass. Of 6 processes that grew the metal, it grew it in 3, but all of those are just old cases with one more dose. In 6 that grew an oxide or a nitride, it grew no metal, but nothing else either. For 7 precursors, its temperatures of decomposition were a mean 219 K from the published ones (42% of the absolute temperature; +162 K with its sign), or 120 K (23%; +40 K) if their carbon can become graphite, against 85 K for guessing their median. Many of the published ones are only upper bounds, and one is disputed. On the old cases, which are no test of the changes, it grew the metal in 19 of the 24 that did (RPBE in 4, and rev-vdW-DF2 in 2 if every adsorbate crowds every other), and wrongly in 3 of the 11 that didn't. It was off by 78 K (16%; +58 K) in 18 lowest reported temperatures of growth, against 47 K for guessing, and by 267 K (50%; +255 K) in 8 of decomposition, or 126 K (24%; +37 K) with graphite, against 86 K. Temperatures outside 50 to 650 °C count as those ends, and without graphite 9 of the 15 precursors didn't decompose below 650 °C. Most of the processes that grew the metal burn the ligands of Ru, Rh or Ir, and none confirms the model's growth from a chloride, or of a silicide or an aluminide.", "Against the tabulated enthalpies of 26 whole reactions of 12 precursors (halides, carbonyls and RuO₄), for each molecule of precursor, the mean absolute error was 1.57 eV (47% of the mean size) in rev-vdW-DF2, 1.59 (47%) in r²SCAN+rVV10, 1.94 (57%) in optB88-vdW and 1.76 (52%) in RPBE. Every one was too far uphill in every method, so the methods' spread doesn't show this error. VASP repeated three of them in all but RPBE, and was a further 0.05 to 0.36 eV uphill (2% to 13% of the error). In rev-vdW-DF2, 93 differences between them of over 0.3 eV (5.1 on average) were 15% off, and 95% had the right sign. So rev-vdW-DF2 missed our pass mark (0.5 eV and 15%). For 3 that burn two precursors' ligands, the mean absolute error was 5.53 eV (8.9% of the mean size) in rev-vdW-DF2, 4.46 (7.1%) in r²SCAN+rVV10, 5.67 (9.1%) in optB88-vdW and 4.88 (7.8%) in RPBE. So rev-vdW-DF2 missed our pass mark (the same).", "Against 15 barriers of small molecules on Ru, Rh, Ir and NiAl, derived from measurements (three are those of functionals that match molecular beams, one of them RPBE), the mean absolute error was 0.41 eV (46% of the mean size) in rev-vdW-DF2, 0.50 (55%) in r²SCAN+rVV10, 0.35 (39%) in optB88-vdW and 0.16 (18%) in RPBE. On average rev-vdW-DF2 put the 7 from the gas 0.56 eV (77%) too low, the 5 splittings on the surface 0.29 eV (31%) too low and the 3 recombinations 0.28 eV (22%) too high. In rev-vdW-DF2, 29 differences between them of over 0.2 eV (0.87 on average) were 58% off, and 86% had the right sign. So rev-vdW-DF2 missed our pass mark (0.2 eV and 25%, with differences under 50% off and 85% right in sign). RPBE met it. Trends between faces are barely tested. No measured case had a halogen, a precursor or a large ligand, or was on Mo or a silicide.", "Against 9 binding energies of H, O and small molecules on Ru, Rh and Ir, derived from measurements, the mean absolute error was 0.33 eV (29% of the mean size) in rev-vdW-DF2, 0.49 (43%) in r²SCAN+rVV10, 0.33 (29%) in optB88-vdW and 0.29 (25%) in RPBE. In rev-vdW-DF2, all of them were too strong. RPBE's error is mostly that of NH₃ and two alkanes, which it binds too weakly or not at all. In rev-vdW-DF2, 7 differences between them of over 0.2 eV (0.61 on average) were 25% off, and 100% had the right sign. So rev-vdW-DF2 missed our pass mark (0.2 eV and 25%, with differences under 50% off and 85% right in sign). Trends between faces are barely tested. No measured case had a halogen, a precursor or a large ligand, or was on Mo or a compound."], "this_network": {"fragments": 71, "steps": {"with a saddle": 102, "with no saddle on their lowest proposed path": 1, "with an estimated top": 5}, "layers": 12}, "how_steps_are_given": "Each functional's list is the reaction energy and the barrier (electronic, in eV), and log10 of the rate constant per second at 200, 300 and 400 °C. All are for the bare face, and count from reactants that lie apart, so crowding changes them. A rate is the constant times each reactant's coverage, and a landing's is for one site at its dose's pressure. The bonds and the prefactor are rev-vdW-DF2's, and the prefactor goes with the electronic barrier at 300 °C. The lists of fastest steps rank only scissions, chosen transfers and desorption, and not additions or most other reverse steps, which may be faster.", "cycle": {"simulation": "rev-vdW-DF2's at 400 °C", "outcome": "no growth of Mo, with solid C favoured", "route": "A closed route for one unit of film, which doesn't run at any useful rate. It's pieced together from the commonest steps in any of that simulation's cycles, with a preference for taking up a co-reactant and for ordinary by-products.", "net": {"reaction": "MoH2Cp2(g) + 4 CH3OH(g) → Mo(s) + 5 C2H4(g) + 4 HCHO(g)", "electronic energy, and free energy at 200, 300 and 400 °C with each gas at 1 bar, in eV": {"rev-vdW-DF2": [4.64, 1.0, 0.34, -0.32], "r²SCAN+rVV10": [5.23, 1.6, 0.93, 0.28], "optB88-vdW": [4.25, 0.61, -0.05, -0.71], "RPBE": [3.33, -0.3, -0.96, -1.62]}, "agreement": "The functionals disagree on the sign at 300 °C, where they differ by up to 1.89 eV, or 332% of its mean size.", "by_other_methods": {"about": "Enthalpy at 298 K, partly from measurement. The gases and the solid's free atoms are in each method, in Gaussians, with rev-vdW-DF2's vibrations. The atoms condense by their elements' measured enthalpies of sublimation (CRC Handbook, 2000), and a compound forms from its elements in rev-vdW-DF2. It has no spin–orbit coupling, whose lowering of a heavy atom would put deposition further downhill. No rate or simulation uses it. Against the tabulated enthalpies of 12 reductions of gaseous halides and oxides by H₂, the mean absolute error was 0.46 eV (20% of the mean size) in ωB97M-V, 0.55 (23%) in ωB97M(2) and 0.35 (15%) in CCSD(T). So ωB97M-V missed our pass mark (0.5 eV and 15%). On the 26 reactions by which the slabs' methods were checked, the mean absolute error was 0.72 eV (21% of the mean size) in ωB97M-V, 0.85 (25%) in ωB97M(2) and 0.32 (9.4%) in CCSD(T). On the 3 that burn ligands, the mean absolute error was 1.68 eV (2.7% of the mean size) in ωB97M-V, 1.68 (2.7%) in ωB97M(2) and 0.32 (2.1%) in CCSD(T) (on the 1 that gave a value). No scored case had Rh or Ir.", "enthalpy_at_25_°C_eV": {"CCSD(T)": 3.64, "ωB97M-V": 3.52, "ωB97M(2)": 4.15}}}, "doses": [{"dose": "MoH2Cp2", "sum": "MoH2Cp2(g) + 4 CCHCHCC* → Mo(s) + 5 C2H4(g) + 10 C2*", "steps": [{"step": "MoH2Cp2(g) → MoH2Cp2*", "rev-vdW-DF2": [-4.62, 0.0, 3.7, 3.7, 3.7], "r²SCAN+rVV10": [-5.03, 0.0, 3.7, 3.7, 3.7], "optB88-vdW": [-4.42, 0.0, 3.7, 3.7, 3.7], "RPBE": [-2.34, 0.0, 3.7, 3.7, 3.7]}, {"step": "MoH2Cp2* → MoHCp2* + H*, with no saddle by assumption", "note": "Many starts of MoH2Cp2* fell apart as they relaxed on the learned potential PET-MAD, so the simulation lets it split and rejoin with no saddle, beside any path that has one. DFT didn't test that.", "reaction_energy_eV": {"rev-vdW-DF2": -0.2, "r²SCAN+rVV10": -0.22, "optB88-vdW": -0.19, "RPBE": -0.21}}, {"step": "MoHCp2* → MoCp2* + H*", "rev-vdW-DF2": [-0.12, 0.1, 12.2, 12.3, 12.4], "r²SCAN+rVV10": [-0.17, 0.11, 12.1, 12.2, 12.3], "optB88-vdW": [-0.11, 0.11, 12.1, 12.2, 12.4], "RPBE": [-0.11, 0.12, 11.9, 12.1, 12.2], "bonds_at_the_saddle": "Mo–H 2.58 Å", "log10_prefactor": 13.2}, {"step": "MoCp2* → Mo(Cp)* + (Cp)*", "rev-vdW-DF2": [-0.1, 0.43, 8.1, 9.0, 9.7], "r²SCAN+rVV10": [-0.09, 0.48, 7.5, 8.6, 9.3], "optB88-vdW": [-0.06, 0.29, 9.6, 10.3, 10.8], "RPBE": [0.15, 0.16, 11.0, 11.4, 11.8], "bonds_at_the_saddle": "Mo–C 3.42 Å", "log10_prefactor": 12.8}, {"step": "Mo(Cp)* → Mo* + (Cp)*", "rev-vdW-DF2": [-0.03, 0.15, 11.0, 11.3, 11.5], "r²SCAN+rVV10": [-0.05, 0.18, 10.7, 11.1, 11.3], "optB88-vdW": [-0.07, 0.11, 11.4, 11.7, 11.9], "RPBE": [-0.12, 0.11, 11.4, 11.6, 11.8], "bonds_at_the_saddle": "Mo–C 3.27 Å", "log10_prefactor": 12.6}, {"step": "(Cp)* → CHCHCHCHCH*", "times": "2", "rev-vdW-DF2": [-0.53, 0.63, 6.7, 7.8, 8.6], "r²SCAN+rVV10": [-0.61, 0.65, 6.6, 7.7, 8.5], "optB88-vdW": [-0.52, 0.66, 6.4, 7.6, 8.4], "RPBE": [-0.46, 0.69, 6.2, 7.4, 8.2], "bonds_at_the_saddle": "C–C 2.00 Å", "log10_prefactor": 13.4}, {"step": "CHCHCHCHCH* → CHCHCCHCH* + H*", "times": "2", "rev-vdW-DF2": [-0.44, 0.43, 10.5, 11.0, 11.4], "r²SCAN+rVV10": [-0.53, 0.4, 10.7, 11.2, 11.6], "optB88-vdW": [-0.42, 0.48, 9.9, 10.5, 11.0], "RPBE": [-0.38, 0.49, 9.8, 10.5, 10.9], "bonds_at_the_saddle": "C–H 1.54 Å", "log10_prefactor": 14.8}, {"step": "CHCHCCHCH* → CHCHCCH* + CH*", "times": "2", "rev-vdW-DF2": [-0.7, 0.56, 7.8, 8.7, 9.4], "r²SCAN+rVV10": [-0.83, 0.51, 8.3, 9.2, 9.8], "optB88-vdW": [-0.64, 0.67, 6.5, 7.7, 8.6], "RPBE": [-0.72, 0.61, 7.2, 8.2, 9.0], "bonds_at_the_saddle": "C–C 1.90 Å", "log10_prefactor": 13.6}, {"step": "CCHCHCC* → CHCC* + CHC*", "times": "4", "rev-vdW-DF2": [-0.28, 1.07, 2.7, 4.6, 5.9], "r²SCAN+rVV10": [-0.41, 1.03, 3.1, 4.9, 6.1], "optB88-vdW": [-0.2, 1.16, 1.7, 3.7, 5.1], "RPBE": [-0.21, 1.17, 1.6, 3.6, 5.1], "bonds_at_the_saddle": "C–C 1.90 Å", "log10_prefactor": 13.9}, {"step": "CHCHCCH* → C2H2* + CHC*", "times": "2", "rev-vdW-DF2": [-0.95, 0.41, 8.9, 9.6, 10.1], "r²SCAN+rVV10": [-1.09, 0.4, 9.0, 9.7, 10.2], "optB88-vdW": [-0.95, 0.46, 8.4, 9.2, 9.8], "RPBE": [-0.97, 0.46, 8.4, 9.2, 9.8], "bonds_at_the_saddle": "C–C 1.85 Å", "log10_prefactor": 13.2}, {"step": "CHCC* → C2* + CH*", "times": "4", "rev-vdW-DF2": [-0.85, 0.48, 8.3, 9.1, 9.8], "r²SCAN+rVV10": [-0.97, 0.49, 8.2, 9.1, 9.7], "optB88-vdW": [-0.89, 0.47, 8.4, 9.2, 9.8], "RPBE": [-0.89, 0.48, 8.3, 9.2, 9.8], "bonds_at_the_saddle": "C–C 1.95 Å", "log10_prefactor": 13.4}, {"step": "CHC* → C2* + H*", "times": "6", "rev-vdW-DF2": [-0.15, 1.0, 3.8, 5.5, 6.6], "r²SCAN+rVV10": [-0.21, 1.02, 3.6, 5.3, 6.5], "optB88-vdW": [-0.14, 1.05, 3.3, 5.1, 6.3], "RPBE": [-0.1, 1.05, 3.3, 5.0, 6.3], "bonds_at_the_saddle": "C–H 1.39 Å", "log10_prefactor": 14.3}, {"step": "2 CH* → C2H2*", "times": "3", "rev-vdW-DF2": [0.02, 1.09, 0.9, 3.0, 4.4], "r²SCAN+rVV10": [0.13, 1.2, -0.2, 2.1, 3.7], "optB88-vdW": [0.04, 1.1, 0.8, 2.9, 4.4], "RPBE": [0.05, 1.12, 0.7, 2.8, 4.3], "bonds_at_the_saddle": "C–C 2.02 Å", "log10_prefactor": 12.6}, {"step": "C2H2* + H* → CH2CH*", "times": "5", "rev-vdW-DF2": [1.13, 1.17, -0.2, 2.1, 3.7], "r²SCAN+rVV10": [1.24, 1.27, -1.2, 1.3, 3.0], "optB88-vdW": [1.1, 1.16, -0.1, 2.2, 3.8], "RPBE": [1.1, 1.15, 0.1, 2.3, 3.9], "bonds_at_the_saddle": "C–H 1.18 Å", "log10_prefactor": 12.4}, {"step": "CH2CH* + H* → C2H4*", "times": "5", "rev-vdW-DF2": [0.47, 0.91, 3.4, 5.1, 6.3], "r²SCAN+rVV10": [0.52, 0.99, 2.6, 4.4, 5.8], "optB88-vdW": [0.44, 0.92, 3.3, 5.1, 6.3], "RPBE": [0.41, 0.89, 3.6, 5.3, 6.5], "bonds_at_the_saddle": "C–H 1.61 Å", "log10_prefactor": 13.1}, {"step": "C2H4* → C2H4(g)", "times": "5", "rev-vdW-DF2": [1.79, 1.79, -2.3, 1.1, 3.4], "r²SCAN+rVV10": [2.04, 2.04, -4.9, -1.0, 1.6], "optB88-vdW": [1.66, 1.66, -0.9, 2.2, 4.4], "RPBE": [0.95, 0.95, 6.7, 8.5, 9.7], "log10_prefactor": 16.9}, {"step": "Mo* → Mo(s)", "reaction_energy_eV": {"rev-vdW-DF2": -1.12, "r²SCAN+rVV10": -1.18, "optB88-vdW": -1.03, "RPBE": -0.99}}]}, {"dose": "CH3OH", "sum": "4 CH3OH(g) + 10 C2* → 4 CCHCHCC* + 4 HCHO(g)", "steps": [{"step": "CH3OH(g) → CH3OH*", "times": "4", "rev-vdW-DF2": [-0.84, 0.0, 5.2, 5.1, 5.1], "r²SCAN+rVV10": [-0.96, 0.0, 5.2, 5.1, 5.1], "optB88-vdW": [-0.87, 0.0, 5.2, 5.1, 5.1], "RPBE": [-0.27, 0.0, 4.4, 4.1, 4.0]}, {"step": "CH3OH* → CH3O* + H*", "times": "4", "rev-vdW-DF2": [-1.57, 0.25, 11.6, 11.7, 11.9], "r²SCAN+rVV10": [-1.69, 0.25, 11.5, 11.7, 11.8], "optB88-vdW": [-1.58, 0.28, 11.2, 11.4, 11.6], "RPBE": [-1.29, 0.41, 9.8, 10.3, 10.6], "bonds_at_the_saddle": "O–H 1.18 Å", "log10_prefactor": 13.9}, {"step": "CH3O* → HCHO* + H*", "times": "4", "rev-vdW-DF2": [-0.23, 0.88, 5.1, 6.4, 7.4], "r²SCAN+rVV10": [-0.32, 0.88, 5.0, 6.3, 7.3], "optB88-vdW": [-0.11, 0.96, 4.1, 5.7, 6.7], "RPBE": [-0.08, 0.97, 4.0, 5.6, 6.6], "bonds_at_the_saddle": "C–H 1.55 Å", "log10_prefactor": 14.1}, {"step": "HCHO* → HCHO(g)", "times": "4", "rev-vdW-DF2": [2.39, 2.39, -7.8, -3.4, -0.4], "r²SCAN+rVV10": [2.68, 2.68, -10.8, -5.9, -2.5], "optB88-vdW": [2.33, 2.33, -7.1, -2.9, 0.0], "RPBE": [1.57, 1.57, 1.0, 3.8, 5.8], "log10_prefactor": 17.6}, {"step": "C2* + H* → CHC*", "times": "4", "rev-vdW-DF2": [0.15, 1.15, 1.3, 3.4, 4.9], "r²SCAN+rVV10": [0.21, 1.24, 0.4, 2.6, 4.2], "optB88-vdW": [0.14, 1.19, 0.9, 3.0, 4.6], "RPBE": [0.1, 1.15, 1.3, 3.4, 4.9], "bonds_at_the_saddle": "C–H 1.39 Å", "log10_prefactor": 13.5}, {"step": "C2* → 2 C*", "times": "2", "rev-vdW-DF2": [0.13, 1.78, -5.2, -2.0, 0.3], "r²SCAN+rVV10": [0.1, 1.82, -5.6, -2.3, 0.1], "optB88-vdW": [0.21, 1.78, -5.1, -1.9, 0.4], "RPBE": [0.35, 1.74, -4.7, -1.5, 0.7], "bonds_at_the_saddle": "C–C 2.06 Å", "log10_prefactor": 13.7}, {"step": "C* + H* → CH*", "times": "4", "rev-vdW-DF2": [0.01, 1.12, 1.5, 3.6, 5.0], "r²SCAN+rVV10": [0.03, 1.21, 0.5, 2.7, 4.3], "optB88-vdW": [-0.04, 1.13, 1.4, 3.5, 4.9], "RPBE": [-0.16, 1.08, 1.9, 3.9, 5.3], "bonds_at_the_saddle": "C–H 1.53 Å", "log10_prefactor": 13.4}, {"step": "C2* + CH* → CHCC*", "times": "4", "rev-vdW-DF2": [0.85, 1.33, -1.2, 1.3, 3.1], "r²SCAN+rVV10": [0.97, 1.46, -2.5, 0.2, 2.1], "optB88-vdW": [0.89, 1.36, -1.5, 1.0, 2.8], "RPBE": [0.89, 1.37, -1.6, 1.0, 2.8], "bonds_at_the_saddle": "C–C 1.95 Å", "log10_prefactor": 13.0}, {"step": "CHCC* + CHC* → CCHCHCC*", "times": "4", "rev-vdW-DF2": [0.28, 1.34, -1.6, 0.9, 2.7], "r²SCAN+rVV10": [0.41, 1.44, -2.6, 0.1, 2.0], "optB88-vdW": [0.2, 1.36, -1.7, 0.8, 2.6], "RPBE": [0.21, 1.38, -2.0, 0.6, 2.4], "bonds_at_the_saddle": "C–C 1.90 Å", "log10_prefactor": 12.8}]}]}, "competing_reactions": {"fastest_steps_of_each_reactant_and_ligand": {"MoH2Cp2*": [{"step": "MoH2Cp2* → MoHCp2* + H*, with no saddle by assumption", "values": "as above"}, {"step": "MoH2Cp2* → MoHCp2* + H*", "rev-vdW-DF2": [-0.2, 0.12, 12.1, 12.3, 12.5], "r²SCAN+rVV10": [-0.22, 0.15, 11.9, 12.1, 12.3], "optB88-vdW": [-0.19, 0.13, 12.0, 12.2, 12.4], "RPBE": [-0.21, 0.16, 11.8, 12.0, 12.2], "bonds_at_the_saddle": "Mo–H 2.42 Å", "log10_prefactor": 13.4}, {"step": "MoH2Cp2* → MoH2(Cp)* + (Cp)*", "rev-vdW-DF2": [-0.31, 0.31, 9.9, 10.6, 11.0], "r²SCAN+rVV10": [-0.38, 0.3, 10.0, 10.6, 11.0], "optB88-vdW": [-0.39, 0.27, 10.4, 10.9, 11.3], "RPBE": [-0.68, 0.18, 11.3, 11.7, 12.0], "bonds_at_the_saddle": "Mo–C 3.00 Å", "log10_prefactor": 13.3}, {"step": "MoH2Cp2* → MoH2Cp2(g)", "rev-vdW-DF2": [4.62, 4.62, -32.6, -23.8, -17.7], "r²SCAN+rVV10": [5.03, 5.03, -36.9, -27.4, -20.7], "optB88-vdW": [4.42, 4.42, -30.4, -22.0, -16.2], "RPBE": [2.34, 2.34, -8.3, -3.8, -0.7], "log10_prefactor": 16.8}], "CH3OH*": [{"step": "CH3OH* → CH3O* + H*", "values": "as above"}, {"step": "CH3OH* → CH3OH(g)", "rev-vdW-DF2": [0.84, 0.84, 7.7, 9.1, 10.0], "r²SCAN+rVV10": [0.96, 0.96, 6.4, 8.0, 9.1], "optB88-vdW": [0.87, 0.87, 7.4, 8.8, 9.8], "RPBE": [0.27, 0.27, 13.0, 13.1, 13.1], "log10_prefactor": 16.5}, {"step": "CH3OH* → CH2OH* + H*", "rev-vdW-DF2": [-0.56, 0.69, 6.2, 7.2, 7.9], "r²SCAN+rVV10": [-0.66, 0.72, 6.0, 7.0, 7.7], "optB88-vdW": [-0.47, 0.78, 5.3, 6.4, 7.3], "RPBE": [-0.26, 0.91, 3.9, 5.3, 6.3], "bonds_at_the_saddle": "C–H 1.48 Å", "log10_prefactor": 13.3}], "(Cp)*": [{"step": "(Cp)* → CHCHCHCHCH*", "values": "as above"}, {"step": "(Cp)* → cyclo[CCHCHCHCH]* + H*", "rev-vdW-DF2": [-0.31, 0.75, 6.2, 7.3, 8.2], "r²SCAN+rVV10": [-0.41, 0.75, 6.2, 7.4, 8.2], "optB88-vdW": [-0.29, 0.8, 5.7, 6.9, 7.8], "RPBE": [-0.27, 0.78, 5.9, 7.1, 8.0], "bonds_at_the_saddle": "C–H 1.51 Å", "log10_prefactor": 14.0}]}, "the_precursor_alone": {"about": "One dose and purge of the precursor on the clean face at 400 °C, in rev-vdW-DF2's simulation.", "gases_given_off_less_taken_up_per_nm2": {"H2(g)": 8.6, "MoH2Cp2(g)": -1.5, "C2H2(g)": 0.011, "CpH(g)": 0.0056}, "left_on_each_nm2": {"C2*": 6.4, "C*": 0.84, "CCHCHCC*": 0.23}, "one_of_its_routes": "MoH2Cp2(g) → Mo(s) + 6 H2(g) + 5 C2*", "steps": [{"step": "MoH2Cp2(g) → MoH2Cp2*", "values": "as above"}, {"step": "MoH2Cp2* → MoHCp2* + H*, with no saddle by assumption", "values": "as above"}, {"step": "MoHCp2* → MoCp2* + H*", "values": "as above"}, {"step": "MoCp2* → Mo(Cp)* + (Cp)*", "values": "as above"}, {"step": "Mo(Cp)* → Mo* + (Cp)*", "values": "as above"}, {"step": "(Cp)* → CHCHCHCHCH*", "times": "2", "values": "as above"}, {"step": "CHCHCHCHCH* → CHCHCCHCH* + H*", "times": "2", "values": "as above"}, {"step": "CHCHCCHCH* → CHCHCCH* + CH*", "times": "2", "values": "as above"}, {"step": "CHCHCCH* → C2H2* + CHC*", "times": "2", "values": "as above"}, {"step": "C2H2* → CHC* + H*", "times": "2", "rev-vdW-DF2": [-0.03, 1.07, 3.5, 5.3, 6.5], "r²SCAN+rVV10": [-0.08, 1.12, 3.0, 4.8, 6.1], "optB88-vdW": [-0.01, 1.1, 3.2, 5.0, 6.3], "RPBE": [0.01, 1.12, 3.0, 4.9, 6.2], "bonds_at_the_saddle": "C–H 1.69 Å", "log10_prefactor": 14.7}, {"step": "CHC* → C2* + H*", "times": "4", "values": "as above"}, {"step": "CH* → C* + H*", "times": "2", "rev-vdW-DF2": [-0.01, 1.11, 2.3, 4.2, 5.5], "r²SCAN+rVV10": [-0.03, 1.18, 1.5, 3.5, 4.9], "optB88-vdW": [0.04, 1.17, 1.6, 3.6, 5.0], "RPBE": [0.16, 1.24, 0.9, 3.0, 4.5], "bonds_at_the_saddle": "C–H 1.53 Å", "log10_prefactor": 13.9}, {"step": "2 C* → C2*", "rev-vdW-DF2": [-0.13, 1.65, -4.3, -1.3, 0.9], "r²SCAN+rVV10": [-0.1, 1.72, -5.0, -1.9, 0.4], "optB88-vdW": [-0.21, 1.57, -3.5, -0.6, 1.4], "RPBE": [-0.35, 1.39, -1.5, 1.1, 2.8], "bonds_at_the_saddle": "C–C 2.06 Å", "log10_prefactor": 13.2}, {"step": "2 H* → H2*, with no saddle by assumption", "times": "6", "note": "Many starts of H2* fell apart as they relaxed on the learned potential PET-MAD, so the simulation lets it split and rejoin with no saddle, beside any path that has one. DFT didn't test that.", "reaction_energy_eV": {"rev-vdW-DF2": 1.01, "r²SCAN+rVV10": 1.13, "optB88-vdW": 0.99, "RPBE": 0.95}}, {"step": "H2* → H2(g)", "times": "6", "rev-vdW-DF2": [0.4, 0.4, 10.5, 11.1, 11.6], "r²SCAN+rVV10": [0.49, 0.49, 9.5, 10.3, 10.9], "optB88-vdW": [0.35, 0.35, 11.0, 11.6, 11.9], "RPBE": [0.21, 0.21, 12.6, 12.8, 13.0], "log10_prefactor": 14.7}, {"step": "Mo* → Mo(s)", "values": "as above"}]}, "by_thermodynamics": {"about": "Each reactant's most favourable overall reaction by itself or with the film, whatever its rate, among the calculated solids and this network's gases, by rev-vdW-DF2's free energy at 300 °C.", "MoH2Cp2": {"reaction": "19 Mo(s) + MoH2Cp2(g) → 10 Mo2C(s) + 6 H2(g)", "electronic energy, and free energy at 200, 300 and 400 °C with each gas at 1 bar, in eV": {"rev-vdW-DF2": [-7.08, -11.15, -11.71, -12.3], "r²SCAN+rVV10": [-6.01, -10.07, -10.64, -11.23], "optB88-vdW": [-6.64, -10.7, -11.27, -11.86], "RPBE": [-4.25, -8.32, -8.88, -9.47]}, "agreement": "The functionals agree on the sign at 300 °C, where they differ by up to 2.83 eV, or 27% of its mean size."}, "CH3OH": {"reaction": "5/2 Mo(s) + CH3OH(g) → Mo2C(s) + 1/2 MoO2(s) + 2 H2(g)", "electronic energy, and free energy at 200, 300 and 400 °C with each gas at 1 bar, in eV": {"rev-vdW-DF2": [-1.41, -2.13, -2.19, -2.26], "r²SCAN+rVV10": [-1.32, -2.03, -2.09, -2.16], "optB88-vdW": [-1.53, -2.25, -2.31, -2.38], "RPBE": [-0.63, -1.35, -1.41, -1.48]}, "agreement": "The functionals agree on the sign at 300 °C, where they differ by up to 0.90 eV, or 45% of its mean size."}}, "decomposition_in_the_gas": {"method": "Single points in Gaussian bases in our DFT code, on PBE0-D3(BJ) structures, for the single steps that a search with the learned potential OrbMol-v2 found likeliest. Saddles have transition-state theory's rates, and bonds that break without one a ceiling, from rejoining at every collision. The rates are for 10 Pa of the vapour in 100 Pa of N2, and are forward ones alone, so less is lost where the products rejoin. Surfaces, chains and routes of several steps aren't counted, and can be far faster. Against 5 measured rates of silanes' and aluminium alkyls' eliminations at high pressure, the rates were off by a mean factor of 18.1 in ωB97M-V, 19.8 in PBE0-D3(BJ) and 86.0 in r²SCAN-D4. As free-energy barriers, in ωB97M-V, 8 differences between them of over 0.2 eV (0.68 on average) were 29% off, and 100% had the right sign. So ωB97M-V missed our pass mark (tenfold, with differences under 50% off and 85% right in sign). No transition metal's rate was checked, nor the slowing at low pressure. These rates aren't in the simulation.", "MoH2Cp2": {"fastest_at_400_°C": "MoH2Cp2 → MoCp2 + H2", "doubts": ["Some of these results are doubtful; see the notes after them."], "log10 of a ceiling on the calculated channels' forward rate per second at 200, 300 and 400 °C": {"ωB97M-V": [-1.3, 1.6, 3.7], "PBE0-D3(BJ)": [-1.9, 1.2, 3.3], "r²SCAN-D4": [-2.4, 0.8, 3.0], "ωB97M(2)": [-4.0, -0.6, 1.8]}, "notes_on_the_results": {"doubts": ["The fastest channel, MoH2Cp2 → MoCp2 + H2, needs a change of spin, so its real rate may be lower by many powers of ten.", "CCSD(T)'s barrier of MoH2Cp2 → MoCp2 + H2 isn't given, as its restricted orbitals can't hold opposed spins."]}}, "CH3OH": {"fastest_at_400_°C": "CH3OH → CH3 + OH", "log10 of a ceiling on the calculated channels' forward rate per second at 200, 300 and 400 °C": {"ωB97M-V": [-27.2, -20.1, -15.0], "PBE0-D3(BJ)": [-26.3, -19.3, -14.4], "r²SCAN-D4": [-24.5, -17.9, -13.2], "ωB97M(2)": [-27.5, -20.3, -15.2], "CCSD(T)": [-26.8, -19.7, -14.8]}}}}, "simulated_growth": {"about": "Simulated every 25 °C. Growth is the metal's atoms a nm² in the last cycle, and counts from 0.15. It's unlimited, as in chemical vapour deposition, if it's over 30 or if a dose of the precursor by itself still deposits over a quarter as much after 200 to 1,900 s of it, on the shared steps, which lack any traps or routes that this cycle's add. That deposit may then still be changing, by tenfold or more. What one reactant deposits otherwise is named at about that share, and etching is a net loss of the metal. Such rates assume an endless supply of gas. Self-limited growth needn't be saturated, since the cycle may clear the residues that stop a reactant by itself. A window is where growth is self-limited, the metal's share of the deposit is within 9 at.% of the film's, the precursor doesn't go on depositing with its residues, and no foreign solid is named. One is named only if it's favoured at the end of every dose (in unlimited growth, of the precursor's), among the elements and the incomplete set of compounds, nearly all binary, that were calculated. The face also has to hold over one atom a nm² of each of its foreign elements, even if only in whole ligands, so a solid may be favoured within a window too. Of several, the one that gains most for each of its atoms is named, though another may be more stable. All four functionals put every checked deposition from a halide, a carbonyl or RuO4 too far uphill, by about half of its enthalpy's mean size, so a lack of growth, or etching, may be false even where they agree.", "doubt": "As the precursor lands, a ligand already lets go of much of its hold on the metal, so its binding includes that, and its first barriers aren't those of the whole molecule. Whether a search finds such a form is partly chance, and can make similar precursors' binding differ by over 2 eV. The precursor's carbon has no sink in the model's main runs, so any that stays shuts the face, and limits the growth by assumption. A lack of deposition by the precursor alone, or a window's upper end, is therefore no sign that it's stable. In the other limit, if its carbon can also become graphite with no barrier, which may be too easy, the precursor alone first goes on depositing at 75 °C in rev-vdW-DF2. Only bare C atoms and chains become graphite, so any other fragments can jam the face, and delay that by over 100 K.", "rev-vdW-DF2": {"outcomes": {"50 to 650 °C": "no growth of Mo, with solid C favoured"}, "°C": [100, 150, 200, 250, 300, 350, 400], "Mo in a cycle": [0, 0, 0, 0, 0, 0, 0], "Mo from the precursor alone, with no sink for its carbon": [0, 0, 0, 0, 0, 0, 0], "Mo from the precursor alone, if its residues can form solids, and its carbon graphite, with no barrier": [0.98, 12, 17, 18, 100, 930, 130000], "C left in broken ligands by its first dose": [17, 16, 16, 16, 15, 15, 15], "at_400_°C_where_the_cycles_give_no_growth": {"left_on_each_nm2": {"C2*": 6.4, "C*": 0.99, "CCHCHCC*": 0.17}}}, "r²SCAN+rVV10": {"outcomes": {"50 to 650 °C": "no growth of Mo, with solid C favoured"}, "°C": [100, 150, 200, 250, 300, 350, 400], "Mo in a cycle": [0, 0, 0, 0, 0, 0, 0], "Mo from the precursor alone, with no sink for its carbon": [0, 0, 0, 0, 0, 0, 0], "Mo from the precursor alone, if its residues can form solids, and its carbon graphite, with no barrier": [0.37, 4.4, 26, 17, 61, 510, 130000], "C left in broken ligands by its first dose": [17, 17, 16, 16, 16, 15, 15], "at_400_°C_where_the_cycles_give_no_growth": {"left_on_each_nm2": {"C2*": 6.6, "C*": 0.44, "CCHCHCC*": 0.24}}}, "optB88-vdW": {"outcomes": {"50 to 650 °C": "no growth of Mo, with solid C favoured"}, "°C": [100, 150, 200, 250, 300, 350, 400], "Mo in a cycle": [0, 0, 0, 0, 0, 0, 0], "Mo from the precursor alone, with no sink for its carbon": [0, 0, 0, 0, 0, 0, 0], "Mo from the precursor alone, if its residues can form solids, and its carbon graphite, with no barrier": [0.056, 0, 16, 14, 26, 180, 1400], "C left in broken ligands by its first dose": [17, 16, 16, 16, 16, 15, 15], "at_400_°C_where_the_cycles_give_no_growth": {"left_on_each_nm2": {"C2*": 6.2, "C*": 1.3, "CCHCHCC*": 0.22}}}, "RPBE": {"outcomes": {"50 to 650 °C": "no growth of Mo, with solid C favoured"}, "°C": [100, 150, 200, 250, 300, 350, 400], "Mo in a cycle": [0, 0, 0, 0, 0, 0, 0], "Mo from the precursor alone, with no sink for its carbon": [0, 0, 0, 0, 0, 0, 0], "Mo from the precursor alone, if its residues can form solids, and its carbon graphite, with no barrier": [0.16, 6.5, 11, 120, 1600, 17000, 130000], "C left in broken ligands by its first dose": [14, 14, 13, 13, 13, 12, 12], "at_400_°C_where_the_cycles_give_no_growth": {"left_on_each_nm2": {"C2*": 6.1, "C*": 0.91, "O*": 0.49}, "most_limiting_step": "The face is still slowly filling with C, of which the doses remove less than they bring."}}, "rev-vdW-DF2, if every adsorbate crowds every other": {"50 to 650 °C": "no growth of Mo, with solid C favoured"}}, "one_simulated_cycle": {"about": "Cycle 100 of rev-vdW-DF2's simulation at 400 °C, on each nm². Only the largest amounts are given.", "doses": [{"dose": "MoH2Cp2", "gases_given_off_less_taken_up": {}, "left_after_its_purge": {"C2*": 6.4, "C*": 0.99, "CCHCHCC*": 0.17}}, {"dose": "CH3OH", "gases_given_off_less_taken_up": {}, "left_after_its_purge": {"C2*": 6.4, "C*": 0.99, "CCHCHCC*": 0.17}}]}, "simulated_window_up_to_400_°C": {"rev-vdW-DF2": "none", "r²SCAN+rVV10": "none", "optB88-vdW": "none", "RPBE": "none", "agreement": "No functional has one.", "rev-vdW-DF2, if every adsorbate crowds every other": "none"}}